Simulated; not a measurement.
{"formula": "MgInGe", "space_group": "P-62m", "property": "relaxed structure and formation energy", "method": {"name": "r²SCAN", "program": "dft", "known_error": "On alloys and other crystals with few anions or none in our tests, it missed measured formation enthalpies by 0.05 eV per atom and volumes by 1.5% on average. Its competing phases and elements may have used any of our builds. Put on one zero, their energies agreed within 0.13 meV per atom in nine of ten, but about one magnetic run in fifty ended in another state."}, "notes": ["A learned potential took the relaxation's first steps, and DFT finished it. No distortion of lower symmetry was looked for, except any that an order of spins or orbitals brings, so the crystal may be unstable against one.", "The hull is built from a list of measured and predicted phases of these elements, in the same method. Most of those were relaxed by a learned potential and then loosely by DFT, which in a few left the potential's cell as it was.", "The states at the Fermi level are averaged over about 0.1 eV.", "A label such as Ge1 counts that element's sites, in the structure's order.", "Our list of phases has no other structure of this formula, so none was compared."], "values": {"formation_energy_eV_per_atom": -0.067, "energy_above_hull_meV_per_atom": 109, "cohesive_energy_eV_per_atom": 2.73, "band_gap_eV": 0.0, "states_at_fermi_level_per_eV_per_atom": 0.3, "unenhanced_sommerfeld_coefficient_mJ_per_K2_per_mol_of_atoms": 0.71, "density_g_per_cm3": 5.41, "volume_Å3_per_atom": 21.65, "magnetic_order": "none", "dimensions_of_bonding": 3, "is_polar": false, "nearest_neighbours_Å": {"Mg–Ge": 2.74, "In–Ge": 3.0}, "neighbours": {"Mg": "4 Ge (2 at 2.74 and 2 at 2.84 Å), 6 In (2 at 3.20 and 4 at 3.38 Å) and 2 Mg at 3.26 Å", "In": "5 Ge (1 at 3.00 and 4 at 3.05 Å) and 6 Mg (2 at 3.20 and 4 at 3.38 Å)", "Ge1": "6 Mg at 2.84 Å and 3 In at 3.00 Å", "Ge2": "3 Mg at 2.74 Å and 6 In at 3.05 Å"}, "shortest_distances_of_other_pairs_Å": {"In–In": 3.8}, "lowest_mixture_of_other_formulas": [{"formula": "Mg2Ge", "space_group": "Fm-3m", "share_of_atoms": 0.5, "formation_energy_eV_per_atom": -0.351, "structure_is_from": "the Materials Project"}, {"formula": "In", "share_of_atoms": 0.333}, {"formula": "Ge", "share_of_atoms": 0.167}], "energy_above_that_mixture_meV_per_atom": 109}, "structure": {"cell": {"a": 7.277, "c": 4.248}, "sites": [["Mg", "3f", 0.2585, 0, 0], ["In", "3g", 0.5877, 0, 0.5], ["Ge", "1b", 0, 0, 0.5], ["Ge", "2c", "1/3", "2/3", 0]], "relaxed_in": "r²SCAN", "before_relaxation": {"source": "a calculated one from the Alexandria database", "space_group": "P-62m", "cell": {"a": 7.342, "c": 4.302}, "sites": [["Mg", "3f", 0.2562, 0, 0], ["In", "3g", 0.5883, 0, 0.5], ["Ge", "1b", 0, 0, 0.5], ["Ge", "2c", "1/3", "2/3", 0]]}}, "notes_on_the_results": {"notes": ["The formation energy is relative to hcp Mg, tetragonal In and diamond Ge.", "No moments survive from a start with parallel spins."]}, "run_times": {"relaxation_and_ground_state": ["The learned potential PET-MAD, first guess at the structure, which DFT may not use (9 atoms): 12 s on 4 vCPUs (AMD EPYC).", "r²SCAN single point, 4 runs (9 atoms): from 13 s (225 k-points, light settings) to 19 s (588 k-points) on 4 vCPUs (Intel Xeon), summing to 66 s.", "r²SCAN relaxation (9 atoms, 225 k-points, 5 steps): 17 s on 4 vCPUs (Intel Xeon).", "r²SCAN relaxation (9 atoms, 588 k-points, 5 steps): 15 s on 16 vCPUs (Intel Xeon).", "r²SCAN single point with band energies (9 atoms, 324 k-points, bands at 120 k-points): 11 s on 16 vCPUs (AMD EPYC).", "Together these used 13 vCPU-minutes."]}}